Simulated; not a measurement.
{"formula": "Hf6ON2", "space_group": "P-31m", "property": "relaxed structure and formation energy", "method": {"name": "r²SCAN", "program": "dft", "known_error": "On compounds other than oxides and halides in our tests, it missed measured formation enthalpies by 0.06 eV per atom and volumes by 1.6% on average. Its competing phases and elements may have used any of our builds. Put on one zero, their energies agreed within 0.13 meV per atom in nine of ten, but about one magnetic run in fifty ended in another state."}, "notes": ["A learned potential took the relaxation's first steps, and DFT finished it. No distortion of lower symmetry was looked for, except any that an order of spins or orbitals brings, so the crystal may be unstable against one.", "The values with spin–orbit coupling rest on a further run, with no atom moved. All the others leave it out.", "The hull is built from a list of measured and predicted phases of these elements, in the same method. Most of those were relaxed by a learned potential and then loosely by DFT, which in a few left the potential's cell as it was.", "In our tests the cohesive energies of 22 transition metals missed by 0.4 eV per atom on average, and a compound carries its elements' errors in proportion.", "The states at the Fermi level are averaged over about 0.1 eV.", "The formation energy is relative to hcp Hf, O₂ molecules and N₂ molecules.", "Our list of phases has no other structure of this formula, so none was compared."], "structure": {"cell": {"a": 5.575, "c": 5.11}, "sites": [["Hf", "6k", 0.3362, 0, 0.2536], ["O", "1a", 0, 0, 0], ["N", "2d", "1/3", "2/3", 0.5]], "relaxed_in": "r²SCAN", "before_relaxation": {"source": "a calculated one from the Alexandria database", "space_group": "P-31m", "cell": {"a": 5.588, "c": 5.137}, "sites": [["Hf", "6k", 0.3362, 0, 0.2546], ["O", "1a", 0, 0, 0], ["N", "2d", "1/3", "2/3", 0.5]]}}, "values": {"formation_energy_eV_per_atom": -1.517, "energy_above_hull_meV_per_atom": 44, "cohesive_energy_eV_per_atom": 7.14, "band_gap_eV": 0.0, "states_at_fermi_level_per_eV_per_atom": 0.65, "unenhanced_sommerfeld_coefficient_mJ_per_K2_per_mol_of_atoms": 1.52, "density_g_per_cm3": 13.46, "volume_Å3_per_atom": 15.28, "magnetic_order": "none", "formation_energy_with_spin_orbit_eV_per_atom": -1.517, "band_gap_with_spin_orbit_eV": 0.0, "states_at_fermi_level_with_spin_orbit_per_eV_per_atom": 0.63, "dimensions_of_bonding": 3, "is_polar": false, "nearest_neighbours_Å": {"Hf–N": 2.24, "Hf–O": 2.28}, "neighbours": {"Hf": "2 N at 2.24 Å, 1 O at 2.28 Å and 12 Hf at 3.11 to 3.25 Å", "O": "6 Hf at 2.28 Å [OHf₆ octahedron]", "N": "6 Hf at 2.24 Å [NHf₆ octahedron]"}, "lowest_mixture_of_other_formulas": [{"formula": "Hf3N", "space_group": "P6_322", "share_of_atoms": 0.741, "formation_energy_eV_per_atom": -1.051, "structure_is_from": "Alexandria"}, {"formula": "HfO2", "space_group": "P2_1/c", "share_of_atoms": 0.167, "formation_energy_eV_per_atom": -3.802, "structure_is_from": "the Materials Project"}, {"formula": "Hf3N2", "space_group": "R-3m", "share_of_atoms": 0.093, "formation_energy_eV_per_atom": -1.608, "structure_is_from": "the Materials Project"}], "energy_above_that_mixture_meV_per_atom": 44}, "notes_on_the_results": {"notes": ["Through its 1 O and 2 N, Hf shares an edge with 1 Hf, and corners with 13 Hf (Hf–N/O–Hf 89 to 180°).", "No lower state came from starting with parallel or opposed spins. The first, coarse run had moments, which died in the relaxation."]}, "run_times": {"relaxation_and_ground_state": ["The learned potential PET-MAD, first guess at the structure, which DFT may not use (9 atoms): 9 s on 4 vCPUs (Intel Xeon).", "r²SCAN single point, 8 runs (9 atoms): from 11 s (300 k-points, light settings) to 36 s (7×7×7 k-mesh, spin-polarised, light settings) on 4 vCPUs (AMD EPYC), summing to 2.8 min.", "r²SCAN single point, 4 runs (spin-polarised, light settings): from 9 s (18 atoms, 150 k-points) to 22 s (9 atoms, 7×7×7 k-mesh) on 16 vCPUs (AMD EPYC), summing to 59 s.", "r²SCAN relaxation (9 atoms, 324 k-points, spin-polarised, 6 steps): 17 s on 16 vCPUs (AMD EPYC).", "r²SCAN single point with band energies (9 atoms, 392 k-points, bands at 216 k-points): 11 s on 16 vCPUs (AMD EPYC).", "r²SCAN single point with density of states (9 atoms, 150 k-points, 1,200-point k-mesh for the density of states): 19 s on 4 vCPUs (AMD EPYC).", "r²SCAN+SOC single point with density of states (9 atoms, 150 k-points, 1,200-point k-mesh for the density of states): 24 s on 16 vCPUs (AMD EPYC).", "Together these used 43 vCPU-minutes."]}}